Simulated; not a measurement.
{"formula": "K4Au2BiSb", "space_group": "Amm2", "property": "Bader charges", "method": {"name": "r²SCAN+rVV10, with Bader's analysis of the density", "program": "our DFT code", "known_error": "In our tests on over 100 crystals, our DFT code's and VASP's mean charges of an element differed by 0.01 e in the median, and by about 0.3 e at most, in perchlorates, where our DFT code's match a calculation with all the electrons."}, "notes": ["A Bader charge is not an oxidation state: in a salt it's usually smaller, and in an alloy it also counts how the atoms share the space.", "Our own script averages the atoms' charges, and gives any maximum of the density on a bond between two like atoms of a non-metal or metalloid to those atoms.", "The values leave out spin–orbit coupling.", "The remaining notes are on the crystal's structure and ground state.", "With spin–orbit coupling a gap in r²SCAN+rVV10 is usually too narrow, so it needn't be nearer the real one than the gap without."], "caution": "The crystal's structure or ground state is in some doubt; see the notes after the results.", "structure": {"cell": {"a": 6.516, "b": 10.476, "c": 7.861}, "sites": [["K", "4d", 0, 0.1686, 0], ["K", "4e", 0.5, 0.1719, 0.3448], ["Au", "4c", 0.2547, 0, 0.6789], ["Bi", "2a", 0, 0, 0.4013], ["Sb", "2b", 0.5, 0, 0.9493]], "relaxed_in": "r²SCAN+rVV10", "starting_structure": "a calculated one from the Open Quantum Materials Database"}, "values": {"mean_charges_e": {"K": 0.75, "Au": -0.7, "Bi": -0.81, "Sb": -0.81}, "mean_basin_volumes_Å3": {"K": 23.9, "Au": 37.1, "Bi": 50.4, "Sb": 48.3}}, "ground_state": {"method": "r²SCAN+rVV10", "program": "our DFT code", "energy_above_hull_meV_per_atom": 1, "magnetic_order": "none"}, "notes_on_the_results": {"notes": ["The remaining notes are on the crystal's structure and ground state.", "Spin–orbit coupling narrows the gap in r²SCAN+rVV10 little, if at all. In our tests on such compounds of Pb, Bi or Po, that gap was typically 20 to 30% narrower than HSE06's, which may itself be too wide."]}, "run_times": {"this_property": ["Our DFT code, r²SCAN+rVV10 single point with Bader charges (8 atoms, 144 k-points): 35 s on 4 vCPUs (Intel Xeon)."]}}